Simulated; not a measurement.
{"material": "amorphous Ho₀.₉Zr₀.₁O₁.₅₅ on 4H-SiC", "family": "amorphous insulators on GaN and silicon carbide", "design": {"channel": "4H-SiC", "host": "Ho", "guest": "Zr", "share": 0.1, "nitrogen": 0}, "what": "band alignment of amorphous Ho₀.₉Zr₀.₁O₁.₅₅ on 4H-SiC(0001)", "method": "The line-up is the mean of 10 stacks in r²SCAN, and the insulator's edges are the median of 6 vibrating cells in dielectric-dependent PBE0. All were quenched with the learned potential PET-MAD. The channel's edges are HSE06's, with spin–orbit coupling. The code is our DFT code, but for the channel's lattice and spin–orbit shift and the permittivity, which are VASP's. The interfaces are abrupt, with no interlayer. A stack has a gap if r²SCAN gives it over 0.3 eV at its one k-point. The others are averaged in, and the barriers are unsound if they are the majority. The optical permittivity is from r²SCAN in VASP.", "check_against_measurements": {"summary": "Barriers for holes were compared with 18 photoemission values from three groups, mostly of simple oxides on GaN. A change of insulator within one group's values was 0.63 eV off, against 1.03 eV for predicting no change, but among the metal oxides alone it was hardly better than predicting no change. Barriers for electrons failed the same check (1.6 eV off, no better than no change), and oxynitrides, the interface's own dipole and the other properties are unchecked.", "properties": {"barrier for holes": {"bar": "missed, with an error in a change of 0.63 eV, where 0.5 was allowed and predicting no change gives 1.03", "least_change_taken_as_resolved": "0.65 eV"}}, "failed": {"barrier for electrons": "an error in a change of 1.63 eV, against a bar of 0.50 and 1.60 for predicting no change"}}, "known_limit": "Against 12 measured cases on GaN and SiC, ten of this method's conduction edges were within about 0.8 eV, as often high as low. MgO's was about 3 eV too low, and that of an oxide of Al and Ti 1.5 eV too high. So a change in the barrier for electrons between insulators was no better than predicting none. Where our DFT code holds a lanthanide's 4f shell in the core, it uses pslibrary's PAW files with an added f projector. That projector was set by agreement with VASP, so a repeat in VASP isn't wholly independent.", "caveats": ["The learned potential treated Ho as Y. DFT has Ho with its 4f shell in the core, so the edges leave out any 4f levels.", "By our own rule, a cell is partly crystallised if its cations' strongest Bragg peak is over half a perfect crystal's. Glassy ones have 0.15 to 0.4 of it, and some lie between.", "The hybrid's gaps of these glasses can miss those of real films by about 2 eV either way. Silica's is 9.9 eV against a measured 8.9 (Afanas'ev and Stesmans, 2000), and MgO's barriers on GaN are 2.3 eV for holes and 0.1 for electrons, against a measured 1.2 and 2.8 (Supardan and colleagues, 2019)."], "percent_of_stacks_with_a_gap": 100.0, "channel_gap_ev": 3.137, "values": {"electron_barrier_ev": 0.024, "hole_barrier_ev": 2.559, "insulator_gap_ev": 5.72, "density_g_cm3": 8.057, "optical_permittivity": 3.811}, "standard_errors_of_sampling": {"electron_barrier_ev": 0.124, "hole_barrier_ev": 0.098, "insulator_gap_ev": 0.075, "density_g_cm3": 0.061, "optical_permittivity": 0.02}, "partly_crystallised_but_counted_with_the_rest": {"stacks": "3 of 10", "cells_of_the_glass": "1 of 6"}, "definitions": "The barrier for holes is the channel's valence edge less the insulator's, and that for electrons is the insulator's conduction edge less the channel's. By our own rule, the glass's valence edge passes over one filled level for every 20 anions, which in oxides usually puts it 0.2 to 0.7 eV under the highest, and with nitrogen can put it further. Its conduction edge passes over up to as many empty levels that are spread over fewer than ten atoms.", "run_times": ["r²SCAN and HSE06 on the channel's crystal in our DFT code (8 atoms): 8 s on 16 vCPUs (Intel Xeon).", "melt, quench and vibrations of the glass with PET-MAD, 6 runs (97 atoms): 1,484 to 1,736 s each on 4 vCPUs (AMD EPYC).", "r²SCAN relaxation of the glass in our DFT code, 6 runs (97 atoms): 338 to 643 s each on 16 vCPUs (AMD EPYC, Intel Xeon).", "levels of the glass in our DFT code, once with HSE06 and twice with dielectric-dependent PBE0, 6 runs (97 atoms): 226 to 425 s each on 16 vCPUs (AMD EPYC, Intel Xeon).", "melt and quench of the insulator on the channel with PET-MAD, 10 runs (272 atoms): 671 to 1,407 s each on 16 vCPUs (AMD EPYC, Intel Xeon).", "r²SCAN relaxation of the stack in our DFT code, 10 runs (368 atoms): 283 to 632 s each on 16 vCPUs (AMD EPYC, Intel Xeon)."]}